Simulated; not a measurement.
{"formula": "TiS2", "space_group": "P-3m1", "property": "Bader charges", "method": {"name": "r²SCAN+rVV10, with Bader's analysis of the density", "program": "our DFT code", "known_error": "In our tests on over 100 crystals, our DFT code's and VASP's mean charges of an element differed by 0.01 e in the median, and by about 0.3 e at most, in perchlorates, where our DFT code's match a calculation with all the electrons."}, "notes": ["A Bader charge is not an oxidation state: in a salt it's usually smaller, and in an alloy it also counts how the atoms share the space.", "Our own script averages the atoms' charges, and gives any maximum of the density on a bond between two like atoms of a non-metal or metalloid to those atoms."], "caution": "The crystal's structure or ground state is in some doubt; see the notes after the results.", "values": {"mean_charges_e": {"Ti": 1.86, "S": -0.93}, "mean_basin_volumes_Å3": {"Ti": 8.6, "S": 24.6}}, "structure": {"cell": {"a": 3.411, "c": 5.74}, "sites": [["Ti", "1a", 0, 0, 0], ["S", "2d", "1/3", "2/3", 0.2448]], "relaxed_in": "r²SCAN+rVV10", "starting_structure": "a calculated one from the Materials Project"}, "ground_state": {"method": "r²SCAN+rVV10", "program": "our DFT code", "energy_above_hull_meV_per_atom": 0, "magnetic_order": "none"}, "notes_on_the_results": {"notes": ["The remaining notes are on the crystal's structure and ground state.", "The crystal's relaxation began in space group P-3m1 with 9 atoms in the primitive cell, and ended within 0.03 Å of a smaller cell in that group.", "In r²SCAN+rVV10, a gap as narrow as this crystal's is often half the real one, or less."]}, "run_times": {"this_property": ["Our DFT code, r²SCAN+rVV10 single point with Bader charges (3 atoms, 847 k-points): 6 s on 4 vCPUs (AMD EPYC)."]}}